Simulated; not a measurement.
{"formula": "RbNaCoO3", "space_group": "C2/c", "property": "magnetic ground state among collinear orders", "method": {"name": "r²SCAN+U (U = 2.3 eV on Co)", "program": "dft", "known_error": "On oxides and halides with a U in our tests, it told rightly whether a magnet has a net moment or is an antiferromagnet in 158 of 184, missed measured ordered moments by 0.3 μB on average, and gave an order to 10 of 11 that really have none. Its competing phases and elements may have used any of our builds. Put on one zero, their energies agreed within 0.13 meV per atom in nine of ten, but about one magnetic run in fifty ended in another state."}, "notes": ["The moments are spins alone, and a site's is that within a sphere whose radius is about 0.4 of its atom's shortest bond.", "A label such as O1 counts that element's sites, in the structure's order.", "In our tests on oxides, the gap in r²SCAN with a U missed measured ones by 0.5 eV on average, and was about as often too wide as too narrow."], "caution": "Some of these results are doubtful; see the notes after them.", "values": {"magnetic_order": "antiferromagnetic", "kind_of_order_is_decided_in_this_method": true, "net_moment_μB_per_formula_unit": 0.0, "site_moments_μB": {"Co": [2.14, -2.14], "O1": [0.4, -0.4], "O2": [0.12, -0.12]}, "list_of_orders": [{"order": "the ground state's order (spins opposed in all of the Co–Co pairs at 2.94 Å, half at 5.73 Å, none at 6.18 Å and all at 6.21 Å)", "energy_meV_per_magnetic_atom": -18.9}, {"order": "spins opposed in all of the Co–Co pairs at 2.94 Å, 3/4 at 5.73 Å, half at 6.18 Å and none at 6.21 Å", "energy_meV_per_magnetic_atom": -17.7}, {"order": "spins opposed in all of the Co–Co pairs at 2.94 Å, none at 5.73 Å, all at 6.18 Å and all at 6.21 Å", "energy_meV_per_magnetic_atom": -17.3}, {"order": "spins opposed in half of the Co–Co pairs at 2.94 Å, half at 5.73 Å, half at 6.18 Å and half at 6.21 Å", "energy_meV_per_magnetic_atom": -10.5}, {"order": "parallel spins", "energy_meV_per_magnetic_atom": 0}]}, "structure": {"cell": {"a": 5.726, "b": 10.956, "c": 5.401, "beta": 95.42}, "sites": [["Rb", "4e", 0, 0.2398, 0.25], ["Na", "4e", 0, 0.9229, 0.25], ["Co", "4e", 0, 0.5516, 0.25], ["O", "4e", 0, 0.7102, 0.25], ["O", "8f", 0.2073, 0.4737, 0.5047]], "relaxed_in": "r²SCAN+U (U = 2.3 eV on Co)", "starting_structure": "a calculated one from the Alexandria database"}, "ground_state": {"method": "r²SCAN+U", "program": "dft", "energy_above_hull_meV_per_atom": 45}, "notes_on_the_results": {"notes": ["By their coarse meshes of k-points, the list's energies can be several meV off.", "Spins are opposed in all of the Co–Co pairs at 2.93 Å. The spins form alternating (001) layers, 2.7 Å apart.", "This is the lowest state found from 11 collinear starts. The list's distances and energies, per Co, are from rougher runs with fewer k-points, on the structure relaxed from parallel spins. With the two compared states relaxed and with the full k-points, this state lies 21 meV per Co below parallel spins. The list leaves out further states, from −9.9 up.", "The electrons with a U may settle in several states, and this is the lowest that a search found in this cell. A run that starts from free atoms' orbitals, with high parallel spins, ends instead in another insulating state with moments of 3.0 μB. That lies 69 meV per atom above the lowest state that a search of the orbitals finds, with both on a starting guess that a learned potential had relaxed and DFT hadn't."]}}